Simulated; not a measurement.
{"material": "Pt₃Ga on Si(110)", "family": "metallic compounds on silicon and germanium", "design": {"semiconductor": "Si", "face": "(110)", "contact": "Pt3Ga"}, "name": "Pt₃Ga on Si(110)", "semiconductor": "Si", "semiconductor_face": "(110)", "contact": "Pt3Ga", "contact_structure": "relaxed from COD 1523390", "contact_space_group": "P4/mbm", "spin": "none, so any magnetic order is left out", "terminating_element": null, "segregated_element": null, "method": "Periodic cells of alternating semiconductor and contact, each with two interfaces and its own orientation of the contact, which takes the strain. The learned potential PET-MAD chose each cell's endings and arrangement. Our DFT code then relaxed all but the semiconductor's middle in r²SCAN (PAW, 480 eV). A barrier joins r²SCAN's Fermi level to the bulk's HSE06 band edges through the electrostatic potential in that middle, with spin–orbit coupling in the valence edge. It and the interface energy are means of the cell's two interfaces. The interface energy is against the bulk semiconductor and the strained contact, whose strain energy is the learned potential's, at the chemical potentials given, which are in the middle of any range that is left free, and against the pure element for any added atoms. That with no reservoir has each cell at the potentials that favour it least, of those that the two crystals allow. A relaxation has settled once its forces are under 0.12 eV/Å and the next step promises under 0.03 eV, or once they are under 0.35 eV/Å and two steps have gained under 0.03 eV.", "check_against_measurements": {"summary": "This method failed its comparison with measurements on such contacts. Against published barriers of 12 compound contacts on Si and Ge, half of them sputtered nitrides and most with one reading, it was 0.30 eV off (root mean square). The difference between two contacts was 0.36 eV off, which is worse than the 0.26 eV of predicting none, and had the right sign in only 7 of 18 pairs that differ by 0.2 eV or more. Three of the nitrides, including the worst miss, had an amorphous layer at the interface, which the calculation lacks, but it fails without them too. SiGe and interface energies are unchecked. So these values are this method's, and aren't known to be a real contact's.", "properties": {}}, "notes": ["every interface is clean and at 0 K; the search lets the outer 3 to 4 Å of each crystal mix, which for a reactive metal can take up most or all of the contact, as that may be only 11 Å thick", "the search is short and can miss the lowest arrangement, and the barriers have no image lowering or band bending", "the k-mesh is shifted to leave out the zone's centre, so states at a band's very edge aren't sampled; a negative barrier means that the Fermi level lies in the band, and its size is rough", "VASP supplied the band edges' small steps from the k-mesh to the true extrema, and the spin–orbit shift"], "caution": "Some of these results are doubtful; see the notes after them.", "electron_barrier_eV": 0.47, "hole_barrier_eV": 0.65, "hse06_band_gap_eV": 1.12, "interface_energy_J_per_m2": -1.24, "interface_energy_with_no_reservoir_J_per_m2": -0.75, "values_are": "means over the cells", "cells_without_a_result": 0, "barrier_standard_error_eV": 0.17, "barrier_standard_error_is": "from the difference between a cell's two interfaces", "chemical_potentials_against_the_elements_eV": {"Si": 0.0, "Pt": -0.32, "Ga": -0.96}, "cells": [{"contact_face": "(100)", "contact_strains_percent": [-1.1, -2.8], "area_angstrom2": 41.8, "formula": "Ga8Pt32Si49", "electron_barrier_eV": 0.47, "hole_barrier_eV": 0.65, "interface_energy_J_per_m2": -1.24, "rough_electron_barriers_at_the_semiconductors_upper_and_lower_faces_from_the_field_in_its_middle_eV": [0.3, 0.63], "depth_of_the_deepest_atom_whose_bonding_differs_from_the_bulks_angstrom": 5.8, "k_mesh": [6, 4, 1], "largest_force_eV_per_angstrom": 0.082, "relaxation_settled": true, "thickest_mixed_layer_angstrom": 5.8, "contact_atoms": 40, "contact_atoms_over_3.6_angstrom_from_the_semiconductors": 8, "structure_from_the_learned_potential": {"lattice_angstrom": [[0.0, 5.44, 0.0], [-7.693, 0.0, 0.0], [3.787, 1.121, 36.749]], "species": ["Pt", "Pt", "Pt", "Si", "Ga", "Ga", "Si", "Pt", "Si", "Pt", "Pt", "Si", "Pt", "Pt", "Si", "Si", "Pt", "Pt", "Si", "Si", "Si", "Si", "Si", "Si", "Si", "Si", "Si", "Si", "Si", "Si", "Si", "Si", "Si", "Si", "Si", "Si", "Si", "Si", "Si", "Si", "Si", "Si", "Si", "Si", "Si", "Si", "Si", "Si", "Si", "Si", "Si", "Si", "Si", "Si", "Pt", "Pt", "Si", "Si", "Si", "Pt", "Pt", "Si", "Pt", "Si", "Pt", "Si", "Pt", "Si", "Pt", "Pt", "Ga", "Ga", "Pt", "Pt", "Pt", "Pt", "Ga", "Pt", "Pt", "Ga", "Pt", "Pt", "Pt", "Pt", "Pt", "Ga", "Pt", "Ga", "Pt"], "cartesian_positions_angstrom": [[-1.792, 1.742, -14.634], [-1.619, 4.454, -14.46], [-5.56, 4.706, -13.947], [-7.555, 3.144, -13.534], [-7.513, 0.606, -13.131], [-4.099, 1.393, -13.419], [-3.408, 4.151, -13.012], [-2.119, 0.597, -12.024], [-5.775, 4.035, -11.632], [-7.754, 2.6, -11.091], [-3.893, 2.646, -11.163], [-1.954, 4.127, -10.609], [-7.338, 5.347, -10.459], [-4.023, 5.252, -9.824], [-5.694, 1.567, -9.819], [-2.071, 1.508, -9.738], [-1.53, -0.376, -8.227], [-6.235, -0.356, -7.832], [-7.621, 3.327, -8.743], [-3.834, 4.198, -7.684], [-5.63, 2.615, -7.675], [-1.945, 2.613, -7.668], [-5.805, 1.326, -5.745], [-1.872, 1.33, -5.736], [-3.839, 0.035, -5.704], [-0.008, -0.096, -5.901], [-3.846, 4.08, -3.846], [0.0, 4.08, -3.846], [-1.923, 2.72, -3.846], [-5.77, 2.72, -3.846], [-1.923, 1.36, -1.923], [-5.77, 1.36, -1.923], [0.0, 0.0, -1.923], [-3.846, 0.0, -1.923], [0.0, 4.08, 0.0], [-3.846, 4.08, 0.0], [-5.77, 2.72, 0.0], [-1.923, 2.72, 0.0], [-5.77, 1.36, 1.923], [-1.923, 1.36, 1.923], [-3.846, 0.0, 1.923], [0.0, 0.0, 1.923], [-3.846, 4.08, 3.846], [0.0, 4.08, 3.846], [-1.923, 2.72, 3.846], [-5.77, 2.72, 3.846], [-1.927, 1.372, 5.795], [-5.773, 1.373, 5.794], [-0.005, -0.027, 5.76], [-3.849, 0.017, 5.777], [-5.781, 2.709, 7.782], [-1.919, 2.71, 7.781], [-0.001, 4.162, 7.787], [-3.849, 4.145, 7.754], [-7.693, 1.044, 8.317], [-3.852, 2.218, 9.547], [-3.843, 5.216, 9.855], [-1.662, 1.168, 9.982], [-6.039, 1.172, 9.988], [-2.075, 4.783, 11.505], [-5.623, 4.769, 11.483], [-3.84, 3.139, 11.824], [-0.01, 1.368, 11.679], [-7.696, 3.659, 11.983], [-1.953, 2.857, 13.422], [-1.893, 0.41, 13.609], [-5.736, 2.83, 13.39], [-5.767, 0.367, 13.594], [-3.858, 1.175, 14.664], [-7.647, 1.218, 14.726], [-3.86, 3.686, 15.101], [-7.659, 3.707, 15.16], [-1.949, 2.396, 16.375], [-5.717, 2.293, 16.636], [-5.734, 5.057, 15.966], [-1.918, -0.316, 15.954], [-7.785, 1.183, 17.746], [-7.695, 4.079, 17.697], [-3.79, 4.099, 17.746], [-3.72, 1.237, 17.892], [-1.794, 2.487, 19.096], [-5.852, 2.871, 19.345], [-5.803, 5.617, 19.033], [-1.827, 5.2, 19.456], [-3.787, 1.347, 20.585], [-4.012, 4.224, 20.379], [-7.672, 1.298, 20.854], [-7.569, 4.164, 20.704], [-2.149, 3.151, 21.791]]}, "structure_relaxed_in_r2scan": {"lattice_angstrom": [[0.0, 5.44, 0.0], [-7.693, 0.0, 0.0], [3.852, 1.27, 36.81]], "species": ["Pt", "Pt", "Pt", "Si", "Ga", "Ga", "Si", "Pt", "Si", "Pt", "Pt", "Si", "Pt", "Pt", "Si", "Si", "Pt", "Pt", "Si", "Si", "Si", "Si", "Si", "Si", "Si", "Si", "Si", "Si", "Si", "Si", "Si", "Si", "Si", "Si", "Si", "Si", "Si", "Si", "Si", "Si", "Si", "Si", "Si", "Si", "Si", "Si", "Si", "Si", "Si", "Si", "Si", "Si", "Si", "Si", "Pt", "Pt", "Si", "Si", "Si", "Pt", "Pt", "Si", "Pt", "Si", "Pt", "Si", "Pt", "Si", "Pt", "Pt", "Ga", "Ga", "Pt", "Pt", "Pt", "Pt", "Ga", "Pt", "Pt", "Ga", "Pt", "Pt", "Pt", "Pt", "Pt", "Ga", "Pt", "Ga", "Pt"], "cartesian_positions_angstrom": [[-2.167, 1.894, -14.743], [-1.78, 4.596, -14.175], [-5.781, 4.541, -14.104], [-7.759, 3.103, -13.575], [-7.565, 0.613, -13.017], [-4.162, 0.853, -13.418], [-3.775, 3.368, -13.669], [-2.151, 0.847, -11.917], [-5.954, 4.024, -11.748], [-7.944, 2.73, -11.113], [-4.129, 2.651, -11.315], [-2.19, 3.997, -11.701], [-7.308, 5.47, -10.454], [-3.638, 5.198, -9.781], [-5.468, 1.329, -9.805], [-1.794, 1.319, -9.574], [-1.332, -0.412, -7.892], [-6.045, -0.336, -7.885], [-7.619, 3.426, -8.827], [-3.787, 4.097, -7.707], [-5.694, 2.578, -7.756], [-1.933, 2.633, -7.639], [-5.795, 1.361, -5.76], [-1.887, 1.323, -5.724], [-3.851, 0.005, -5.749], [0.033, -0.066, -5.866], [-3.846, 4.08, -3.846], [0.0, 4.08, -3.846], [-1.923, 2.72, -3.846], [-5.77, 2.72, -3.846], [-1.923, 1.36, -1.923], [-5.77, 1.36, -1.923], [0.0, 0.0, -1.923], [-3.846, 0.0, -1.923], [0.0, 4.08, 0.0], [-3.846, 4.08, 0.0], [-5.77, 2.72, 0.0], [-1.923, 2.72, 0.0], [-5.77, 1.36, 1.923], [-1.923, 1.36, 1.923], [-3.846, 0.0, 1.923], [0.0, 0.0, 1.923], [-3.846, 4.08, 3.846], [0.0, 4.08, 3.846], [-1.923, 2.72, 3.846], [-5.77, 2.72, 3.846], [-1.917, 1.363, 5.795], [-5.776, 1.363, 5.794], [-0.0, -0.031, 5.765], [-3.846, -0.001, 5.79], [-5.806, 2.717, 7.76], [-1.883, 2.718, 7.761], [0.002, 4.174, 7.806], [-3.844, 4.119, 7.778], [-7.689, 1.023, 8.309], [-3.843, 2.267, 9.541], [-3.842, 5.241, 9.842], [-1.656, 1.297, 9.967], [-6.031, 1.298, 9.969], [-2.04, 4.916, 11.463], [-5.646, 4.915, 11.462], [-3.841, 3.283, 11.758], [0.0, 1.493, 11.65], [-7.69, 3.756, 11.943], [-1.98, 2.957, 13.374], [-1.909, 0.499, 13.583], [-5.709, 2.946, 13.36], [-5.769, 0.484, 13.587], [-3.845, 1.279, 14.647], [-7.68, 1.328, 14.679], [-3.85, 3.78, 15.079], [-7.677, 3.792, 15.123], [-1.93, 2.463, 16.484], [-5.744, 2.434, 16.552], [-5.757, 5.188, 15.928], [-1.92, -0.235, 15.922], [-7.714, 1.38, 17.842], [-7.684, 4.17, 17.665], [-3.824, 4.183, 17.685], [-3.797, 1.37, 17.893], [-1.872, 2.826, 19.274], [-5.752, 2.862, 19.308], [-5.782, 5.602, 19.066], [-1.87, 5.556, 19.147], [-3.862, 1.327, 20.7], [-3.877, 4.252, 20.326], [-7.697, 1.31, 20.814], [-7.68, 4.2, 20.341], [-2.315, 3.105, 22.014]]}}], "notes_on_the_results": {"notes": ["in its cell the two crystals have mixed, so the interface isn't abrupt: the barrier there is that of the mixed layer found, and not of the contact's own crystal and face, and the interface energy includes the heat of that reaction, as far as this thin cell and short search let it go", "the search could add or remove atoms at the chemical potentials given, as if from a reservoir, and the interface energy includes what that gained; had the two crystals been their only source, with pure elements left over, the same cells would give −0.75 J/m², or less if those elements reacted in turn"]}, "run_times": ["structure search with the learned potential PET-MAD, 4 runs (89 to 220 atoms): 541 to 770 s each on 16 vCPUs (AMD EPYC, Intel Xeon).", "r²SCAN relaxation in our DFT code (89 atoms): 214 s on 16 vCPUs (AMD EPYC).", "r²SCAN single point in our DFT code (89 atoms): 231 s on 16 vCPUs (AMD EPYC)."]}